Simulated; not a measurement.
{"formula": "LaRuGeN", "space_group": "P4/nmm", "property": "optical response and colour of a metal", "method": {"name": "r²SCAN", "program": "dft", "known_error": "In our tests on 21 metals, its reflectance near 633 nm missed the measured one by 4 percentage points in the median, but by 19 to 28 in copper, TiN and AuAl₂, and in an earlier test by 38 in VN."}, "notes": ["The spectrum is that of independent particles, without local fields or spin–orbit coupling. The free electrons' damping isn't calculated, but taken as 0.1 eV. The transitions between bands are smeared by 0.1 eV, and their lifetimes, which would smooth peaks and dips, are left out.", "A reflectance is a flat surface's at normal incidence, and the colour is that of its mirror reflection in daylight. They and ε are means over polarisations. The film is free-standing and has that mean ε, and the sunlight is AM1.5G. The sphere is far smaller than the wavelength, and a value for a range is a mean over photon energy.", "r²SCAN misplaces the f levels of La, so the transitions from or to them are unreliable.", "The lowest plasmon is taken as the first energy at which ε₁ rises through zero with an ε₂ under 2, or under 5 if that zero is sharp. The strongest peak of energy loss can lie far higher."], "structure": {"origin_choice": 2, "cell": {"a": 4.043, "c": 8.526}, "sites": [["La", "2c", 0.25, 0.25, 0.3462], ["Ru", "2a", 0.75, 0.25, 0], ["Ge", "2c", 0.25, 0.25, 0.8464], ["N", "2c", 0.25, 0.25, 0.6221]], "relaxed_in": "r²SCAN", "starting_structure": "a calculated one from the Alexandria database"}, "values": {"unscreened_plasma_energy_of_free_electrons_eV": 2.7, "least_unscreened_plasma_energy_over_polarisations_eV": 1.82, "polarisation_of_plasmon_and_onset": "across c", "lowest_plasmon_eV": 1.49, "interband_onset_eV": null, "width_of_clear_window_above_plasmon_eV": 0.0, "reflectance_percent": {"450 nm": 34, "550 nm": 37, "633 nm": 35, "650 nm": 34}, "permittivity_at_633_nm": {"ε1": 10, "ε2": 10}, "interband_ε2": {"0.5 eV": 31, "0.75 eV": 24, "1 eV": 11, "1.25 eV": 8.6, "1.5 eV": 5.0, "2 eV": 11, "3 eV": 10, "5 eV": 7.6}, "colour_CIELAB": {"L*": 67, "a*": -2, "b*": 2, "C*": 3}, "sunlight_absorbed_by_an_opaque_piece_percent": 58, "daylight_through_a_10_nm_film_percent": 36, "width_of_hyperbolic_range_eV": 0.23, "absorption_of_a_small_sphere_in_water_um2_per_um3": {"400 to 700 nm": 13, "700 to 1350 nm": 11}, "mean_interband_ε2_from_800_to_2500_nm": 16}, "ground_state": {"method": "r²SCAN", "program": "dft", "energy_above_hull_meV_per_atom": 1, "magnetic_order": "none"}, "notes_on_the_results": {"notes": ["The free electrons' plasma energy is 2.70 eV (3.1 across c and 1.8 along c). The plasmon is given for light polarised across c, where the crystal conducts best. With the transitions between bands, the lowest plasmon lies at 1.49 eV, where that polarisation's ε₁ rises through zero and ε₂, with the free electrons' part, is 3.7. With such a loss a zero counts only if its width is under a fifth of its energy, and this one's width is 0.29 eV, which depends on the assumed damping. By axis, the lowest plasmons are: 1.49 eV across c and none under 8 eV (a zero at 0.36 eV is too damped) along c.", "Up to 8 eV, the mean ε₂ of the transitions between bands has local peaks of 43 at 0.6 eV, 12 at 2.2 eV and 9.0 at 4.2 eV. For light polarised across c, the ε₂ of the transitions between bands is already over 1 at 0.3 eV, the lowest energy that is looked at, so no onset is given. It is over 1 at the plasmon, so no clear window, in which it would stay under 1, opens there.", "At 633 nm, by axis, ε is 6.4 + 6.5i across c and 17 + 18i along c. Depending on the polarisation, it reflects 29% across c and 47% along c, a contrast of 18 points.", "Between 0.5 and 5 eV, a small sphere of it in water absorbs with its most prominent peak at 1.40 eV, where its cross-section for each volume is 22 μm² per μm³ and ε is −2.2 + 4.5i for the polarisation that absorbs most. By 5 eV that cross-section has risen further, to 39. The sphere's plasmon needs ε₁ near −3.5 and a small ε₂.", "From 0.76 eV to 0.99 eV the crystal is hyperbolic: ε₁ is negative for one polarisation and positive for another, and in both larger in size than ε₂. The loss matters least at 0.88 eV, where ε is −21 + 14i across c and 18 + 8.4i along c. Its lower end is set by the negative ε₁, and just beyond it ε is −34 + 34i across c. Its upper end is set by the negative ε₁, and just beyond it ε is −10 + 11i across c."]}, "run_times": {"this_property": ["r²SCAN single point with independent-particle optics (8 atoms, 432 k-points, 124 bands, k·p interpolation between the k-points): 2.0 min on 4 vCPUs (AMD EPYC)."]}}